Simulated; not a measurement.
{"formula": "CuTe2Br", "space_group": "P2_1/c", "property": "Seebeck coefficient against doping and temperature", "of": {"carriers": "holes"}, "method": {"name": "Boltzmann equation at a constant relaxation time, on r²SCAN's bands with spin–orbit coupling and without rVV10", "program": "The DFT code and BoltzTraP2 26.3.1", "known_error": "In our tests on 18 doped crystals with gaps under 1 eV in r²SCAN, it missed 76 measured coefficients by 24 μV/K in the median, and nine in ten by under 100. Our checks add no k-points between the lines that a note describes, so a value can occasionally be off by several times what they show, above all where many bands cross near an edge, as in a supercell."}, "notes": ["Each mass is that of one parabolic band with as many holes and the same conductivity or Seebeck coefficient. Those are of the holes alone, and count the undoped crystal's own among them.", "The values without an axis are for grains of all orientations side by side. In so low a symmetry the axes are the conductivity's principal ones, which are found anew at each doping and temperature.", "While one sign of carrier conducts, the coefficient depends on how the relaxation time changes with energy, and not on its length. The second set of values has scattering in proportion to the density of states, which in doped crystals missed measurements by more, nearly always falling short, and sometimes had the wrong sign.", "Doping only moves the Fermi level in the static crystal's bands, which is crude at 10²¹ per cm³. Phonon drag and polarons are left out, and whether the crystal can be so doped or so heated isn't calculated.", "The remaining notes are on the crystal's structure and ground state.", "r²SCAN+rVV10 puts Cu's and Ag's filled d levels too high, so such a compound's gap is typically 0.6 to 1.1 eV too narrow, and can close."], "caution": "Some of these results are doubtful; see the notes after them.", "structure": {"cell": {"a": 8.346, "b": 5.024, "c": 12.31, "beta": 116.66}, "sites": [["Cu", "4e", 0.1814, 0.1487, 0.25], ["Te", "4e", 0.2727, 0.0054, 0.6396], ["Te", "4e", 0.418, 0.7009, 0.857], ["Br", "4e", 0.0907, 0.0988, 0.8841]], "relaxed_in": "r²SCAN+rVV10", "starting_structure": "a calculated one from the Materials Project"}, "values": {"net_doping_per_cm3": [1e+18, 1e+19, 1e+20, 1e+21], "seebeck_coefficient_microvolt_per_K": {"300 K": [672, 474, 279, 104], "600 K": [468, 544, 350, 156], "900 K": [-198, 102, 374, 191]}, "seebeck_coefficient_with_scattering_by_density_of_states_microvolt_per_K": {"300 K": [616, 418, 224, 62], "600 K": [-266, 470, 307, 120], "900 K": [-375, -316, 274, 160]}, "seebeck_coefficient_by_axis_microvolt_per_K": {"best conducting": {"300 K": [656, 458, 263, 118], "600 K": [501, 554, 359, 162], "900 K": [-374, 146, 381, 194]}, "second": {"300 K": [690, 491, 297, 94], "600 K": [622, 539, 343, 153], "900 K": [-159, -165, 380, 190]}, "third": {"300 K": [673, 474, 277, 90], "600 K": [211, 531, 342, 147], "900 K": [113, 356, 349, 186]}}, "conductivity_over_relaxation_time_1e18_per_ohm_m_s": {"300 K": [0.016, 0.16, 1.5, 12], "600 K": [0.014, 0.1, 1.0, 8.6], "900 K": [0.18, 0.16, 0.75, 6.5]}, "conductivity_over_relaxation_time_by_axis_1e18_per_ohm_m_s": {"best conducting": {"300 K": [0.019, 0.19, 1.8, 16], "600 K": [0.017, 0.13, 1.3, 12], "900 K": [0.22, 0.2, 1.0, 8.9]}, "second": {"300 K": [0.018, 0.18, 1.8, 13], "600 K": [0.013, 0.11, 1.1, 9.2], "900 K": [0.21, 0.15, 0.8, 7.0]}, "third": {"300 K": [0.0099, 0.099, 0.96, 7.0], "600 K": [0.01, 0.062, 0.6, 4.9], "900 K": [0.097, 0.13, 0.44, 3.7]}}, "undoped_seebeck_coefficient_microvolt_per_K": {"600 K": -280, "900 K": -227}, "undoped_seebeck_coefficient_with_scattering_by_density_of_states_microvolt_per_K": {"600 K": -551, "900 K": -376}, "undoped_seebeck_coefficient_by_axis_microvolt_per_K": {"best conducting": {"600 K": -505, "900 K": -387}, "second": {"600 K": -240, "900 K": -191}, "third": {"600 K": 139, "900 K": 74}}, "undoped_conductivity_over_relaxation_time_1e18_per_ohm_m_s": {"600 K": 0.012, "900 K": 0.18}, "undoped_conductivity_over_relaxation_time_by_axis_1e18_per_ohm_m_s": {"best conducting": {"600 K": 0.014, "900 K": 0.23}, "second": {"600 K": 0.014, "900 K": 0.22}, "third": {"600 K": 0.0064, "900 K": 0.096}}, "undoped_carriers_of_each_sign_per_cm3": {"600 K": 3.1e+17, "900 K": 6.2e+18}, "fermi_level_below_the_valence_band_top_eV": {"300 K": [-0.14, -0.08, -0.02, 0.06], "600 K": [-0.34, -0.23, -0.11, 0.03], "900 K": [-0.42, -0.37, -0.21, -0.02]}, "conductivity_mass_in_electron_masses": {"300 K": [1.8, 1.8, 1.8, 2.4], "600 K": [2.7, 2.7, 2.8, 3.3], "900 K": [3.8, 3.8, 3.8, 4.3]}, "seebeck_mass_in_electron_masses": {"300 K": [4.0, 4.0, 4.0, 3.8], "600 K": [3.5, 3.5, 3.5, 3.2], "900 K": [3.2, 3.2, 3.1, 3.0]}, "highest_power_factor_over_relaxation_time_1e10_W_per_m_K2_s": {"300 K": 16, "600 K": 22, "900 K": 24}, "doping_at_that_power_factor_per_cm3": {"300 K": 4e+20, "600 K": 7e+20, "900 K": 1e+21}, "seebeck_coefficient_at_that_power_factor_microvolt_per_K": {"300 K": 169, "600 K": 188, "900 K": 191}, "gap_of_these_bands_eV": 0.69}, "ground_state": {"method": "r²SCAN+rVV10", "program": "dft", "energy_above_hull_meV_per_atom": 0, "magnetic_order": "none"}, "notes_on_the_results": {"notes": ["The undoped crystal's own electrons and holes change the coefficient by 10 μV/K or more up to 10¹⁸ per cm³ at 600 K and up to 10²⁰ at 900 K, and the second set's often at heavier doping and lower temperature too. Those values, of which some even have their sign reversed, hang on the gap, and on giving electrons and holes the same relaxation time. r²SCAN usually makes a gap too narrow. HSE06 gives these bands a gap of 1.25 eV.", "The bands have a gap of 0.69 eV, against a gap of 0.71 eV without spin–orbit coupling.", "Within 0.3 eV of their top, the valence bands have maxima at a point near k = (0.08, 0.39, 0.06) (2 valleys), at the zone-boundary point k = (0.5, 0, 0) (one valley, 0.01 eV lower), at a point near k = (0, 0.33, 0) (2 valleys, 0.19 eV lower), at the zone-boundary point k = (0.5, 0.5, −0.5) (one valley, shared by 2 bands, 0.21 eV lower) and further off at other points. Here k is in the reciprocal axes of the conventional cell. Valleys with a barrier of under 15 meV between them count as one. Where two bands cross, the interpolation can make the crossing look like a valley.", "The sums count the calculated bands' states within 1.2 eV of the band edges, with BoltzTraP2's limit on the Fermi function's argument (fd._FD_XMAX) set to 60. For the second set, our script finds the mean squared velocity at each energy in bins of 0.005 meV, on up to eight randomly shifted k-meshes.", "BoltzTraP2 interpolated the bands from 610 k-points that symmetry leaves distinct, and misses further points near the edges by about 2 meV. The crystal's lattice planes lie up to 11.0 Å apart, so each k-point near a band edge was put on a line of 12 across the zone, at right angles to those planes. As a check, the sums were repeated with lines of half as many, and with a Fourier series that is smoother from one line to the next, each time with other random shifts. That changes the given tables of Seebeck coefficients and conductivities by 4% or less, with a coefficient's size taken as at least 86 μV/K and at most 500.", "The undoped values hang on the gap, and the coefficient above all on the assumption that electrons and holes have the same relaxation time. At 300 K so few carriers cross the gap that they aren't given.", "The highest power factor is sought among the dopings of 10¹⁷ to 10²¹ per cm³ that give the coefficient the carriers' own sign, and leave the Fermi level within 0.5 eV of the gap. At 900 K it is still rising at one of those limits."]}, "run_times": {"this_property": ["r²SCAN single point (16 atoms, 24 k-points): 14 s on 4 vCPUs (AMD EPYC).", "r²SCAN single point (16 atoms, 96 k-points): 18 s on 16 vCPUs (AMD EPYC).", "r²SCAN single point with band energies, 3 runs (16 atoms, 48 k-points): from 21 s (bands at 70 k-points) to 33 s (bands at 117 k-points) on 16 vCPUs (AMD EPYC), summing to 80 s.", "r²SCAN+SOC single point with band energies, 4 runs (16 atoms, 48 k-points): from 47 s (bands at 33 k-points) to 98 s (bands at 97 k-points) on 16 vCPUs (Intel Xeon), summing to 5.0 min.", "r²SCAN+SOC single point with band energies, 3 runs (16 atoms, 48 k-points): from 78 s (bands at 120 k-points) to 2.1 min (bands at 119 k-points) on 16 vCPUs (Intel Xeon), summing to 5.4 min.", "BoltzTraP2, band interpolation and Boltzmann transport, 3 runs (16 atoms, 19 bands): from 12 s to 14 s (both of those: 610 irreducible k-points) on 4 vCPUs (AMD EPYC), summing to 39 s.", "BoltzTraP2, band interpolation and search for valleys (16 atoms, 19 bands, 257 irreducible k-points): 2 s on 4 vCPUs (AMD EPYC).", "Together these used 3.3 vCPU-hours."]}}